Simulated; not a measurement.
{"material": "amorphous Al₅₆Hf₄₄ oxide", "nominal_atomic_percent": {"Al": 20.59, "Hf": 16.18, "O": 63.24}, "how_its_cells_were_made": "The learned potential PET-MAD-S 1.6 cooled 6 melts of about 99 atoms (starting temperature 3900 to 4400 K) at 86 to 97 K/ps, with its pressure corrected to DFT's, to 45% of their starting temperature, and then to 300 K in a few ps. VASP, in r²SCAN+rVV10 without spin, then relaxed each glass's atoms and volume at 0 K. Springs kept the hot anions from pairing. So fast a quench leaves more disorder than a real glass has, and the composition may really crystallise or unmix.", "cell": "Number 2 of 6. One cell's values scatter about the glass's.", "atoms_in_the_cell": {"Al": 20, "Hf": 16, "O": 62}, "structure": {"method": "A learned potential's quench, last relaxed in r²SCAN+rVV10 by our DFT code.", "cubic_cell_side_angstrom": 10.271, "positions_angstrom": {"Al": [[7.02, 4.92, 3.46], [6.34, 8.32, 6.14], [3.88, 8.08, 8.36], [6.51, 7.1, 9.23], [1.44, 9.66, 6.92], [9.41, 9.52, 1.73], [8.46, 6.75, 0.79], [9.88, 4.62, 1.38], [9.38, 5.46, 4.15], [5.45, 1.12, 6.33], [7.54, 2.14, 4.53], [3.82, 5.95, 5.44], [6.9, 8.03, 3.01], [1.24, 9.26, 9.79], [2.05, 1.85, 8.86], [2.49, 2.04, 5.67], [1.11, 6.64, 5.8], [5.13, 1.39, 9.35], [2.12, 4.44, 3.15], [3.11, 2.4, 1.01]], "Hf": [[4.16, 8.8, 1.24], [9.2, 7.32, 7.96], [9.32, 9.21, 5.09], [9.74, 1.82, 0.24], [6.92, 4.57, 6.56], [3.78, 4.48, 8.25], [0.09, 2.47, 3.96], [0.7, 4.07, 7.33], [1.45, 7.66, 2.9], [6.94, 3.92, 9.73], [6.32, 0.84, 1.7], [3.65, 8.99, 5.01], [8.93, 1.67, 7.33], [4.6, 2.98, 3.56], [1.71, 6.45, 10.17], [4.93, 5.63, 1.4]], "O": [[7.83, 5.69, 4.98], [2.28, 5.37, 6.45], [6.26, 1.58, 3.53], [0.72, 7.8, 8.85], [7.02, 5.78, 0.36], [4.22, 1.56, 2.09], [2.99, 8.74, 9.82], [7.48, 8.59, 4.53], [7.15, 1.64, 6.2], [0.3, 2.42, 8.6], [8.06, 8.43, 6.79], [8.76, 3.63, 0.31], [6.16, 6.46, 2.9], [2.49, 7.17, 4.71], [2.6, 2.84, 7.35], [3.23, 6.84, 1.56], [5.4, 9.79, 5.58], [1.16, 5.59, 2.03], [4.97, 7.38, 5.3], [1.0, 8.14, 1.05], [3.69, 4.9, 4.01], [7.4, 5.9, 8.06], [1.7, 0.16, 8.47], [0.63, 2.5, 5.94], [5.8, 9.25, 2.43], [3.34, 6.44, 8.81], [6.25, 3.76, 4.75], [10.11, 5.86, 6.87], [9.0, 0.99, 4.47], [8.32, 8.12, 1.92], [8.61, 3.46, 3.99], [4.89, 0.69, 7.85], [5.61, 7.96, 7.91], [6.22, 2.24, 0.21], [1.63, 1.67, 0.38], [2.99, 8.59, 6.94], [0.11, 9.34, 3.23], [8.78, 3.69, 7.1], [4.28, 2.07, 5.4], [6.04, 3.37, 8.01], [5.1, 0.01, 0.2], [3.67, 2.44, 9.57], [0.5, 8.24, 6.32], [3.04, 9.03, 3.02], [5.95, 4.05, 2.28], [1.72, 4.61, 9.1], [8.12, 7.83, 9.6], [0.63, 4.55, 4.28], [8.37, 0.74, 1.68], [8.67, 5.46, 2.45], [10.23, 7.02, 4.31], [2.25, 0.26, 5.55], [9.89, 5.93, 0.09], [3.27, 3.97, 1.78], [9.97, 0.09, 6.72], [8.27, 1.41, 9.1], [5.32, 7.46, 0.28], [4.87, 5.17, 6.68], [4.97, 4.72, 9.89], [0.21, 3.03, 1.99], [10.11, 10.07, 0.2], [2.27, 2.66, 3.9]]}}, "density": {"method": "The volume that VASP's r²SCAN+rVV10 gave after the learned potential's quench.", "known_error": "It was 4% from the measured density (root mean square) in 45 oxide glasses and dense films.", "g_per_cm3": 6.72}, "thermal_conductivity": {"method": "Calculated by the harmonic theory of Allen and Feldman, in r²SCAN+rVV10 without spin, by our plane-wave PAW DFT code. That relaxed the cell's atoms again at its volume, to 0.003 eV/Å, and found its force constants by perturbation theory, at 500 eV and Γ. They were interpolated to 4×4×4 wavevectors, with the long-ranged forces of the Born charges. A mode's diffusivity sums its couplings to the others by the heat flux, and we gave that sum's delta function a Gaussian's standard deviation of 1.4 meV, which is four spacings of the lower half of the modes. The modes have Bose–Einstein statistics, and the structure is frozen at every temperature. Anharmonicity, the long free paths of sound waves, any electrons' heat and a film's interfaces are left out.", "known_error": "It usually reads low, and it failed its check on films. For about 55 bulk oxide glasses at room temperature, it gave a median 0.8 of the measured value, and 0.65 to 1.1 for eight in ten. About a quarter of those were measured as diffusivities, which we multiplied by our own heat capacities. For 19 oxide and nitride films the median was 0.8 too, but that range was 0.5 to 1.6, and it predicted the changes between one laboratory's films no better than assuming none. In–Zn and In–Ga–Zn oxides read 0.45 to 0.75, and no oxide of Hf or Zr could be checked. Other temperatures are nearly unchecked, and the cold values can be much lower still, as Si₃N₄'s was at 100 K.", "cautions": ["Some of these results are doubtful; see the notes after them."], "at_300_k_w_per_m_k": 0.99, "along_x_y_and_z_at_300_k_w_per_m_k": [1.02, 0.94, 1.01], "by_temperature_w_per_m_k": {"100 K": 0.406, "150 K": 0.606, "200 K": 0.771, "250 K": 0.896, "300 K": 0.99, "400 K": 1.11, "500 K": 1.18, "600 K": 1.22}, "notes_on_the_results": {"cautions": ["In this cell, some interpolated modes away from Γ are imaginary, and are left out.", "In this cell, halving or doubling the Gaussian changes the value at 100 K by 11%."]}}, "dielectric_response": {"method": "Perturbation theory in r²SCAN+rVV10 by our DFT code, on a shifted 2×2×2 mesh, with the ions' part from the harmonic modes at Γ. One soft mode can dominate that part in a cell.", "known_error": "These weren't themselves checked against measurements. In 356 oxide cells both constants were a median 2% above those of a method in VASP, whose static constant erred by about 25% against measured oxides. That one was 1.6 to 1.8 times too high for five of nine films with much La or Zr, and only 0.4 to 0.6 of the four highest measured constants, those of Nb₂O₅, SrTa₂O₆, LaLuO₃ and a bismuth borate.", "electronic_dielectric_constant": 3.69, "static_dielectric_constant": 17.9, "mean_born_charges_e": {"Al": 2.96, "Hf": 4.76, "O": -2.18}}, "run_times": ["r²SCAN+rVV10 relaxation, perturbation theory with a field and Allen–Feldman sums in our DFT code (98 atoms): 535 s on 16 vCPUs (AMD EPYC)."]}